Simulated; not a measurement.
{"formula": "SiO2", "space_group": "C2/c", "property": "point defect", "of": {"defect": "P on Si's site", "site": ["Si", "8f", 0.216, 0.4081, 0.4588]}, "method": {"name": "r²SCAN supercell at one k-point, searched from several starting structures in PBEsol, corrected for its size, and set against HSE06's band edges", "program": "VASP 6.6.1, with our DFT code for the band edges and the permittivity, and pydefect 0.10.1 for the correction"}, "notes": ["The remaining notes are on the crystal's structure and ground state.", "The measured crystal that matches it was made under high pressure, and may be only metastable at normal pressure.", "A real form can lie above another if it is made at high pressure or temperature. DFT can also misrank two forms, as r²SCAN puts rutile above anatase, and hcp Co above bcc.", "The gap in r²SCAN is typically 20 to 30% too narrow, by our tests."], "caution": "Some of these results are doubtful; see the notes after them.", "values": {"host_band_gap_eV": 7.71, "stable_charges": [1, -1], "transition_levels": [{"charges": "+1/-1", "above_valence_band_eV": 5.97, "below_conduction_band_eV": 1.73}], "formation_energy_with_fermi_level_at_valence_band_top_eV": {"+1": -3.43, "0": 2.87, "-1": 8.52}, "formation_energy_with_fermi_level_in_mid_gap_eV": 0.42, "growth_for_these_energies": {"favours_the_defect": "most", "chemical_potentials_from_elements_at_0_K_eV": {"P": 0.0, "Si": -2.54}, "in_equilibrium_with": ["elemental P", "solid Si₅O(PO₄)₆ from the Materials Project"]}, "capture_of_a_carrier": {"charge_before": -1, "captures": "hole", "zero_phonon_line_eV": 5.65, "relaxation_energy_eV": 3.06, "mean_phonon_energy_meV": 52, "huang_rhys_factor": null, "classical_barrier_to_nonradiative_capture_eV": 0.55, "emission_peak_if_radiative_eV": 2.59, "emission_width_at_300_K_eV": 1.07}}, "structure": {"cell": {"a": 7.148, "b": 12.396, "c": 7.134, "beta": 119.56}, "sites": [["Si", "8f", 0.1822, 0.1415, 0.0725], ["Si", "8f", 0.216, 0.4081, 0.4588], ["O", "4c", 0.25, 0.25, 0], ["O", "4e", 0, 0.3659, 0.25], ["O", "8f", 0.0759, 0.1261, 0.5606], ["O", "8f", 0.209, 0.4617, 0.977], ["O", "8f", 0.2343, 0.3536, 0.6721]], "relaxed_in": "r²SCAN", "starting_structure": "a measured one from the Crystallography Open Database"}, "ground_state": {"method": "r²SCAN", "program": "our DFT code", "energy_above_hull_meV_per_atom": 14, "magnetic_order": "none"}, "notes_on_the_results": {"notes": ["Charges from +1 to −1 were calculated, in a supercell of 96 atoms whose images lie 11.3 Å apart. There, at one mean-value k-point, away from Γ, VASP relaxed 13 defect structures with PBEsol, and then, with r²SCAN, the best at each charge that the defect held. A relaxation stops, often at its first step in the second functional, once it is predicted to gain under 4 meV more in the first or 8 meV in the second, and that gain is counted. One that runs out of steps may have up to 50 meV left. The size correction (after Kumagai and Oba) uses a static permittivity of 5.0 to 5.2 by axis. Of two sites it is on the one that is lowest at a charge of +1, by 0.06 eV in PBEsol. Its other charges were started only there, and on another site its levels may differ.", "Aligned by the mean electrostatic potential, HSE06's valence-band top lies 0.88 eV below r²SCAN's, and its conduction-band bottom 0.29 eV above r²SCAN's, whose gap is 6.53 eV with the supercell's settings. Unless it is said below, a deep level stays put while those edges move, so its depth changes by that edge's shift.", "The level (+1/−1) takes more than one electron at once (negative U), and there the charge 0 lies 0.32 eV higher.", "At a charge of +1, it has 4 O at 1.54 Å, where Si had 4 O at 1.62 Å. At a charge of −1, it has 3 O at 1.62 Å, where Si had 4 O at 1.62 Å (of which 1 O is now 2.50 Å away), and one O atom has moved 1.1 Å away from the defect's site.", "At a charge of −1 the defect can capture a hole from the valence-band top, which frees 5.65 eV. The atoms then move, by 10.0 amu^½ Å in mass-weighted distance, and give 3.06 eV to phonons, so the emission peaks at 2.59 eV. Of that relaxation, 0.36 eV is the correction for the cell's size, mostly for the ions' polarisation beyond it. The motion and its forces are only those within the cell. By the forces that set off that motion, the phonons' mean energy is 52 meV, and so the Huang–Rhys factor is 59. That makes the band 0.94 eV wide at half its height in the cold, and 1.07 eV at 300 K. The two states' parabolas cross 0.55 eV up, which is the classical barrier to capture without light. Any error in HSE06's gap passes into these energies. This capture is at the level (0/−1), 5.65 eV above the valence-band top and 2.05 eV below the conduction-band bottom. That isn't among the levels above, since the state at a charge of 0 misses being stable by 0.32 eV where it comes nearest. In that state, with one unpaired electron and 91% of the atoms' spin on one P and two O, it has 4 O at 1.59 to 1.70 Å, where Si had 4 O at 1.62 Å. Stiff modes rule the phonons' mean energy, and far softer ones the atoms' motion, so that Huang–Rhys factor can't be trusted. The hole is taken from its band's edge, though by this method it first traps itself in this crystal, by 0.60 eV, which would lower the zero-phonon line by as much. In our tests in GaN, this method's emission peaks were 0.15 to 0.9 eV too low.", "O₂ is taken as no richer than at 1000 K and 1 bar, and all else is at 0 K. With the Fermi level less than 3.43 eV above the valence-band top its energy is below zero, so it would form until it had pushed the Fermi level back.", "Only the nearest neighbours are listed, so longer bonds may be left out. HSE06 often makes so wide a gap too narrow, by a few tenths of an eV or, in the widest, by over 2 eV, so levels may lie further from one edge or both than is given, and one just inside the true gap may be missed. The edges' error also passes into the formation energies of charged states, and of those with a shallow or localised carrier.", "The remaining notes are on the crystal's structure and ground state.", "The crystal lies 14 meV per atom above another structure of this formula, a measured one (COD 9005017) in space group P3_221."], "on_the_method": {"known_error": "Twenty donors' levels were 0.15 eV from measured ones on average, but the seven deeper than 0.1 eV were 0.4 off and the worst 1.4; formation energies were 0.5 eV off for Schottky and Frenkel pairs, nearly all in halides, and a like calculation of neutral oxygen vacancies was 0.8 eV off."}}, "run_times": {"this_property": ["Our DFT code, r²SCAN single point (24 atoms, 40 k-points): 9 s on 4 vCPUs (Intel Xeon Platinum 8488C).", "Our DFT code, HSE06 single point with band energies (24 atoms, 3×3×3 k-mesh, bands at 1 k-point): 50 s on 16 vCPUs (Intel Xeon).", "Our DFT code, r²SCAN single point with band energies (24 atoms, 4×4×4 k-mesh, bands at 4 k-points): 15 s on 4 vCPUs (Intel Xeon 6975P-C).", "Our DFT code, r²SCAN DFPT Γ-point phonons, permittivity and Born charges with their ground state (24 atoms, 40 k-points, further k-points of its own for the field's response): 2.4 min on 4 vCPUs (Intel Xeon 6975P-C).", "pydefect, finite-size charge corrections, 13 runs: 2 to 4 s each on 4 vCPUs (Intel Xeon), summing to 29 s.", "Its runs, timed or not, include those on the perfect crystal, and any on an element, but not those behind its hull of competing phases."]}}